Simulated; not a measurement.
{"formula": "Ca2In", "space_group": "Pnma", "property": "surface energy and work function", "of": {"face": "(1 0 1)", "termination": "Ca, with In at 0.32 Å and Ca at 0.78 Å beneath it as cut"}, "method": {"name": "r²SCAN on a slab", "program": "dft", "known_error": "In our r²SCAN tests, work functions were 0.2 eV too low on average and up to 0.7 (37 faces of 16 crystals), and five elements' mean surface energies within 21% of measurement; compounds' are untested."}, "notes": ["The surface stress is rough: in our test on one face of a metal, it went from 0.8 to 1.9 N/m with the mesh and the thickness.", "The cut breaks 18.2 Ca–Ca (3.75 to 3.91 Å) and 15.2 Ca–In (3.22 to 3.70 Å) bonds per nm², for the two new faces together.", "The slab is bare and stoichiometric. A learned potential (PET-OMat) chose its cut and starting positions, from which r²SCAN relaxed it, with its middle held. A reconstruction may have been missed, and no other thickness was tried."], "caution": "The crystal's structure or ground state is in some doubt; see the notes after the results.", "structure": {"cell": {"a": 7.24, "b": 5.368, "c": 9.917}, "sites": [["Ca", "4c", 0.0331, 0.25, 0.2008], ["Ca", "4c", 0.1738, 0.25, 0.5665], ["In", "4c", 0.2264, 0.25, 0.8888]], "relaxed_in": "r²SCAN", "starting_structure": "a measured one from the Crystallography Open Database", "slab": {"atoms": 24, "thickness_A": 11.7, "surface_cell": {"a": 5.37, "b": 12.28, "gamma": 90.0}}}, "values": {"surface_energy_J_per_m2": 0.72, "work_function_eV": 2.96, "tensile_surface_stress_averaged_over_directions_N_per_m": 0.1, "outer_atoms_move_out_from_slab_middle_A": {"Ca": -0.15}}, "ground_state": {"method": "r²SCAN", "program": "dft", "energy_above_hull_meV_per_atom": 0, "magnetic_order": "none"}, "notes_on_the_results": {"notes": ["Another cut of this face gives 0.72 J/m².", "The remaining notes are on the crystal's structure and ground state.", "Learned potentials relaxed some other structures of this formula and put them higher, and DFT didn't calculate them, so one may still be lower."]}, "run_times": {"this_property": ["The learned potential PET-OMat, first guess at the structure, which DFT may not use (12 atoms): 9 s on 4 vCPUs (AMD EPYC).", "The learned potential PET-OMat, screening and relaxations of candidate slabs, 4 runs (at most 112 atoms): from 25 s (1 face) to 5.9 min (14 faces) on 16 vCPUs (AMD EPYC), summing to 7.8 min.", "r²SCAN relaxation in a fixed cell, 5 runs (24 atoms, cell with vacuum): from 26 s (21 k-points, 4 steps) to 64 s (28 k-points, 4 steps) on 16 vCPUs (AMD EPYC), summing to 3.6 min.", "r²SCAN single point, 8 runs: from 17 s (12 atoms, 594 k-points) to 78 s (24 atoms, 88 k-points, cell with vacuum) on 16 vCPUs (AMD EPYC), summing to 5.5 min.", "Together these used 4.5 vCPU-hours.", "These runs were for 5 cuts of its faces together."]}}